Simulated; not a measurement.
{"material": "amorphous SiO₂/largely crystalline HfO₂ with an oxide layer of 75% Ge and 25% Dy", "family": "dipole layers between amorphous silica and largely crystalline hafnia", "design": {"dopant": "Dy", "codopant": "Ge", "share": 75}, "added_cations_1e14_per_cm2": {"Dy": 1.81, "Ge": 5.44}, "method": "Learned potentials made this structure. NEP89 quenched the two films, and PET-MAD relaxed them, and then, with every mass set to 25 u, melted the middle of the stack at 5000 K, held it at 3200 K for 4.5 ps, cooled it to 1400 K in 9 ps and then to 100 K, and relaxed it. r²SCAN in our DFT code at 500 eV (PAW, Γ point, dipole correction) then relaxed it for up to 12 steps, towards 0.12 eV/Å. Atoms tagged 0 stayed where the potentials put them, and those tagged 2 moved as one body. The undoped stacks' and crystalline oxides' values were calculated beforehand in our DFT code, with the same PAW files. A threshold shift is the vacuum step of a blank, which is the same stack with a layer of HfO₂, less this stack's. The learned potential is poor for open 4f shells, so it melted Y in place of Dy, and only the DFT relaxation tells the two apart. There Dy is trivalent, with its 4f electrons held in the core, so their levels are left out of the gap.", "check_against_measurements": "This method missed its check: for six elements, differences between mean shifts were 0.32 V off, where 0.25 was allowed and predicting no change gives 0.44. That supports a large change's direction, and not its size. The other quantities are unchecked. Measured with Dy alone, in other stacks: about −0.25 V from a 1 nm cap, of which an unknown share reached the interface (Van Elshocht et al., Journal of Vacuum Science and Technology B 27, 209, 2009). No measured shift was compared for Ge.", "limits": "There is no silicon channel, gate metal or fixed charge, and the layer was put at the interface by hand. The potentials have no explicit long-range electrostatics. PET-MAD's energies favour large dipoles more than r²SCAN's do, so it probably exaggerates differences between layers. The slab's free faces can set its gap. The melt's height is fixed by an assumed volume for each oxide, which the added thickness mostly repeats.", "note": "This is one small glass. Its step scatters from glass to glass by 0.6 to 1.2 V, depending on the layer, so only the mean of many is a prediction. A state's shares are as our DFT code divides it among the atoms, and another division would give other shares.", "caution": "Some of these results are doubtful; see the notes after them.", "zero_of_the_shifts": "The blank only adds HfO₂ to HfO₂, which should shift nothing, yet its vacuum step lies 0.26 ± 0.05 V from that of the stack with no layer, for an unknown cause. So the zero of these shifts is unsure by about that much, and those from the blank were mostly more negative than the measured ones. This layer's mean shift is negative from the blank and positive from the stack with no layer, so the calculation doesn't show which way it moves a threshold.", "threshold_shift_of_all_cells_V": {"mean": -0.14, "standard_error": 0.072, "cells": 127, "mean_from_the_stack_with_no_layer": 0.128}, "r2SCAN": {"vacuum_step_hafnia_less_silica_eV": -0.897, "slab_gap_eV": 3.784, "highest_filled_state_shares": {"O": 0.96, "Si": 0.0, "Hf": 0.01, "Dy": 0.01, "Ge": 0.02}, "lowest_empty_state_shares": {"O": 0.4, "Si": 0.0, "Hf": 0.6, "Dy": 0.0, "Ge": 0.0}, "threshold_shift_V": -0.369, "largest_force_left_eV_per_angstrom": 0.116, "dopants": {"Dy": {"effective_coordination_number": 4.96, "oxygen_bond_angstrom": 2.262, "share_of_its_oxygens_on_Si": 0.3, "share_of_its_oxygens_on_Hf": 0.5}, "Ge": {"effective_coordination_number": 4.33, "oxygen_bond_angstrom": 1.791, "share_of_its_oxygens_on_Si": 0.38, "share_of_its_oxygens_on_Hf": 0.38}}, "Si_O_Si_bridges": 40, "oxygens_on_one_Si": 15, "O_O_bonds": 0}, "structure_from_the_learned_potentials": {"cell_angstrom": [10.5, 10.5, 29.0], "elements": "O O Si O O O O O O Si Si O Si Si Si O O O Si O O O Si O O O Si Si O O Si O O O Si O Si O O Si O O O O O Si O Si O Si Si O O Si Si Si O O O O O Si O O O O Si Si O O O O Hf O O Hf Hf O O Hf O O O Hf O O O O O O O O O Hf O O O Hf Hf O O Hf O Hf O O Hf O Hf O Hf O O O Hf O Hf Hf O O O O O Hf Hf O Hf Hf Hf Hf O O O O O O Hf O O O O Hf O O O O O O O Dy O Ge Dy O O O Ge Ge O O Ge Ge O O O Ge O", "tags": "01111011100000101111101111100001011011100010001001100011011011101101010121122121111122211211222211222111122221212111122222112112111111221122222211111111111111111111111", "positions_angstrom": [[4.499, 5.243, 7.96], [9.88, 0.978, 12.868], [6.608, 4.495, 11.336], [6.551, 5.155, 12.817], [4.109, 9.948, 14.228], [5.368, 9.921, 7.79], [4.93, 4.851, 15.435], [8.634, 9.344, 12.223], [10.391, 5.83, 10.215], [0.792, 3.009, 8.611], [7.914, 2.068, 6.336], [8.447, 5.785, 8.469], [2.76, 0.124, 5.596], [0.438, 2.083, 5.826], [8.78, 5.83, 10.044], [2.792, 8.955, 5.182], [7.886, 7.686, 16.517], [8.202, 7.196, 10.734], [0.765, 6.64, 11.315], [8.218, 4.553, 10.942], [10.154, 7.122, 12.434], [0.823, 3.657, 5.441], [3.113, 8.351, 10.499], [5.993, 1.041, 9.763], [7.841, 7.066, 13.426], [7.604, 1.173, 11.782], [2.302, 3.12, 14.069], [3.788, 9.513, 7.983], [1.086, 4.467, 7.892], [6.609, 2.054, 5.331], [2.963, 7.455, 6.013], [4.122, 7.214, 9.901], [4.731, 3.863, 5.706], [5.9, 3.055, 11.367], [4.493, 5.672, 9.553], [4.02, 1.155, 5.177], [3.26, 5.145, 12.105], [1.588, 7.784, 10.534], [2.446, 1.487, 14.141], [8.201, 5.135, 7.012], [9.337, 1.757, 5.583], [6.716, 5.608, 6.443], [0.059, 0.837, 15.599], [8.079, 3.522, 7.04], [2.84, 0.066, 7.215], [6.01, 0.874, 8.206], [5.984, 5.382, 10.126], [5.057, 2.26, 5.864], [9.622, 5.495, 6.242], [8.4, 0.299, 12.872], [6.113, 1.452, 11.308], [3.342, 8.028, 7.49], [1.396, 0.926, 5.136], [5.08, 5.308, 6.431], [3.36, 0.541, 15.141], [6.4, 4.098, 15.5], [7.493, 1.018, 7.527], [2.519, 3.683, 15.546], [4.276, 6.258, 12.668], [1.676, 6.366, 6.03], [3.5, 4.801, 10.507], [4.626, 9.6, 12.747], [0.624, 2.736, 10.083], [4.261, 6.503, 5.632], [3.322, 9.613, 9.518], [1.736, 5.721, 12.201], [0.707, 5.04, 6.379], [8.641, 7.769, 12.209], [0.707, 1.94, 7.408], [3.254, 3.767, 12.947], [5.08, 1.998, 7.476], [5.071, 0.54, 12.123], [9.088, 4.575, 22.325], [5.5, 10.029, 20.295], [0.859, 8.04, 17.284], [3.836, 1.988, 23.431], [7.336, 1.989, 23.433], [0.587, 8.746, 14.898], [5.585, 5.938, 23.806], [3.992, 3.473, 16.83], [2.083, 9.699, 20.214], [5.19, 7.283, 19.917], [7.219, 5.778, 18.668], [9.626, 2.006, 17.158], [0.332, 8.712, 22.049], [9.089, 3.133, 23.855], [3.836, 8.711, 22.046], [3.911, 5.497, 17.56], [9.17, 2.885, 15.186], [3.84, 5.989, 21.847], [6.507, 2.87, 14.484], [3.861, 0.256, 18.536], [7.33, 8.71, 22.048], [9.081, 9.824, 22.333], [7.334, 5.991, 21.847], [9.082, 0.689, 23.805], [1.996, 4.865, 20.247], [0.693, 6.757, 19.797], [5.584, 9.827, 22.336], [7.34, 3.461, 22.039], [2.085, 3.13, 23.849], [0.467, 0.416, 19.749], [8.628, 3.736, 17.734], [6.619, 1.237, 15.776], [9.074, 4.359, 20.276], [0.336, 5.992, 21.846], [5.589, 4.577, 22.324], [5.585, 0.692, 23.812], [0.333, 7.234, 23.436], [9.067, 10.066, 20.255], [3.834, 7.235, 23.435], [4.763, 7.928, 17.35], [9.08, 8.379, 23.86], [5.612, 4.606, 20.26], [0.457, 3.57, 19.394], [2.648, 7.274, 19.438], [7.362, 3.792, 19.295], [0.334, 1.988, 23.429], [2.084, 5.935, 23.802], [3.838, 3.459, 22.037], [2.084, 0.689, 23.802], [0.332, 0.74, 21.846], [7.006, 8.902, 18.662], [7.328, 0.31, 19.467], [7.331, 7.235, 23.437], [3.785, 3.336, 18.81], [3.989, 1.625, 19.836], [2.084, 9.822, 22.33], [7.281, 7.246, 19.939], [3.924, 5.558, 19.612], [2.491, 10.279, 16.257], [9.587, 1.948, 19.363], [6.118, 3.28, 16.948], [9.288, 7.351, 19.701], [3.842, 0.74, 21.848], [2.084, 8.378, 23.858], [3.961, 8.863, 19.299], [7.638, 5.118, 15.504], [7.332, 0.741, 21.849], [0.336, 3.46, 22.035], [5.581, 8.382, 23.864], [2.088, 4.574, 22.324], [9.085, 5.937, 23.804], [5.587, 3.135, 23.85], [1.818, 1.973, 19.956], [0.798, 2.932, 17.598], [0.098, 0.033, 17.816], [3.379, 8.945, 11.959], [5.827, 8.507, 12.653], [8.948, 5.963, 17.232], [10.374, 5.986, 15.39], [6.466, 8.516, 16.907], [9.08, 5.043, 13.937], [2.72, 6.763, 15.35], [6.214, 2.04, 19.6], [5.934, 9.971, 16.211], [1.075, 7.23, 15.69], [0.81, 9.77, 16.362], [0.324, 5.464, 18.443], [7.772, 0.992, 17.499], [4.283, 6.566, 16.126], [10.29, 1.906, 14.238], [5.512, 7.265, 15.025], [0.712, 3.311, 13.649], [7.715, 0.372, 14.323], [5.898, 6.837, 13.332], [4.412, 1.588, 15.868]]}, "structure_after_r2SCAN": {"cell_angstrom": [10.5, 10.5, 29.0], "elements": "O O Si O O O O O O Si Si O Si Si Si O O O Si O O O Si O O O Si Si O O Si O O O Si O Si O O Si O O O O O Si O Si O Si Si O O Si Si Si O O O O O Si O O O O Si Si O O O O Hf O O Hf Hf O O Hf O O O Hf O O O O O O O O O Hf O O O Hf Hf O O Hf O Hf O O Hf O Hf O Hf O O O Hf O Hf Hf O O O O O Hf Hf O Hf Hf Hf Hf O O O O O O Hf O O O O Hf O O O O O O O Dy O Ge Dy O O O Ge Ge O O Ge Ge O O O Ge O", "tags": "01111011100000101111101111100001011011100010001001100011011011101101010121122121111122211211222211222111122221212111122222112112111111221122222211111111111111111111111", "positions_angstrom": [[4.499, 5.243, 7.96], [10.086, 0.87, 12.807], [6.772, 4.378, 11.302], [6.718, 5.027, 12.782], [4.457, 9.727, 14.266], [5.368, 9.921, 7.79], [5.243, 4.634, 15.486], [8.909, 9.171, 12.268], [10.516, 5.781, 10.154], [0.792, 3.009, 8.611], [7.914, 2.068, 6.336], [8.447, 5.785, 8.469], [2.76, 0.124, 5.596], [0.438, 2.083, 5.826], [8.897, 5.764, 10.019], [2.792, 8.955, 5.182], [8.23, 7.461, 16.507], [8.33, 7.089, 10.778], [0.921, 6.474, 11.318], [8.363, 4.449, 10.86], [10.306, 6.889, 12.459], [0.823, 3.657, 5.441], [3.258, 8.275, 10.517], [6.043, 0.987, 9.763], [8.03, 6.893, 13.468], [7.807, 0.947, 11.698], [2.61, 2.895, 14.04], [3.788, 9.513, 7.983], [1.086, 4.467, 7.892], [6.609, 2.054, 5.331], [2.963, 7.455, 6.013], [4.287, 7.167, 9.896], [4.731, 3.863, 5.706], [6.132, 2.915, 11.413], [4.599, 5.611, 9.559], [4.02, 1.155, 5.177], [3.424, 5.017, 12.111], [1.759, 7.651, 10.604], [2.845, 1.275, 14.078], [8.201, 5.135, 7.012], [9.337, 1.757, 5.583], [6.716, 5.608, 6.443], [0.36, 0.61, 15.538], [8.079, 3.522, 7.04], [2.84, 0.066, 7.215], [6.01, 0.874, 8.206], [6.084, 5.236, 10.102], [5.057, 2.26, 5.864], [9.622, 5.495, 6.242], [8.628, 0.148, 12.832], [6.306, 1.317, 11.31], [3.342, 8.028, 7.49], [1.396, 0.926, 5.136], [5.08, 5.308, 6.431], [3.691, 0.342, 15.136], [6.721, 3.899, 15.567], [7.493, 1.018, 7.527], [2.828, 3.426, 15.532], [4.441, 6.133, 12.656], [1.676, 6.366, 6.03], [3.61, 4.728, 10.495], [4.875, 9.439, 12.742], [0.647, 2.757, 10.089], [4.261, 6.503, 5.632], [3.356, 9.552, 9.53], [1.873, 5.531, 12.204], [0.707, 5.04, 6.379], [8.818, 7.601, 12.258], [0.707, 1.94, 7.408], [3.508, 3.628, 12.926], [5.08, 1.998, 7.476], [5.298, 0.396, 12.154], [9.399, 4.256, 22.326], [5.821, 9.726, 20.3], [1.187, 7.828, 17.239], [4.148, 1.669, 23.432], [7.648, 1.67, 23.434], [0.942, 8.528, 14.844], [5.896, 5.618, 23.806], [4.277, 3.243, 16.84], [2.364, 9.387, 20.214], [5.504, 6.994, 19.935], [7.512, 5.504, 18.645], [9.97, 1.764, 17.139], [0.644, 8.392, 22.05], [9.4, 2.813, 23.856], [4.147, 8.391, 22.047], [4.177, 5.253, 17.58], [9.478, 2.696, 15.204], [4.151, 5.67, 21.848], [6.823, 2.684, 14.54], [4.165, -0.029, 18.566], [7.642, 8.39, 22.048], [9.392, 9.504, 22.333], [7.645, 5.671, 21.848], [9.393, 0.37, 23.806], [2.316, 4.564, 20.261], [1.016, 6.477, 19.83], [5.895, 9.508, 22.336], [7.652, 3.141, 22.04], [2.396, 2.811, 23.849], [0.773, 0.126, 19.737], [9.012, 3.51, 17.738], [6.922, 1.014, 15.81], [9.358, 4.062, 20.271], [0.648, 5.672, 21.846], [5.9, 4.258, 22.325], [5.896, 0.373, 23.812], [0.644, 6.915, 23.436], [9.384, 9.77, 20.252], [4.146, 6.916, 23.436], [5.076, 7.667, 17.366], [9.391, 8.059, 23.86], [5.929, 4.314, 20.26], [0.772, 3.294, 19.396], [2.965, 6.986, 19.449], [7.655, 3.506, 19.224], [0.646, 1.668, 23.43], [2.395, 5.616, 23.802], [4.15, 3.14, 22.038], [2.396, 0.369, 23.803], [0.643, 0.421, 21.847], [7.324, 8.616, 18.672], [7.639, 0.017, 19.473], [7.642, 6.915, 23.437], [4.087, 3.057, 18.809], [4.277, 1.347, 19.851], [2.395, 9.503, 22.331], [7.584, 6.936, 19.949], [4.232, 5.26, 19.625], [2.79, 10.116, 16.246], [9.93, 1.672, 19.351], [6.443, 3.086, 17.022], [9.597, 7.043, 19.645], [4.153, 0.421, 21.849], [2.395, 8.059, 23.859], [4.278, 8.561, 19.301], [7.95, 4.925, 15.553], [7.643, 0.421, 21.85], [0.648, 3.141, 22.036], [5.893, 8.062, 23.865], [2.399, 4.255, 22.325], [9.396, 5.618, 23.804], [5.898, 2.815, 23.851], [2.13, 1.681, 19.982], [1.155, 2.651, 17.611], [0.417, -0.196, 17.778], [3.588, 8.856, 11.968], [6.049, 8.325, 12.598], [9.298, 5.745, 17.289], [10.664, 5.78, 15.388], [6.792, 8.252, 16.907], [9.34, 4.904, 13.961], [3.014, 6.492, 15.343], [6.526, 1.746, 19.599], [6.277, 9.743, 16.272], [1.384, 7.013, 15.657], [1.129, 9.553, 16.317], [0.676, 5.202, 18.464], [8.106, 0.776, 17.51], [4.569, 6.328, 16.142], [10.546, 1.717, 14.211], [5.759, 7.061, 15.022], [1.028, 3.066, 13.628], [7.967, 0.212, 14.292], [6.086, 6.675, 13.319], [4.744, 1.37, 15.892]]}, "notes_on_the_results": {"known_limit": "Where our DFT code holds a lanthanide's 4f shell in the core, it uses pslibrary's PAW files with an added f projector. That projector was set by agreement with VASP, so a repeat in VASP isn't wholly independent. "}, "run_times": ["melt and quench of 2 cells with the learned potential PET-MAD, 64 runs (167 atoms): 2,056 to 4,812 s each on 4 vCPUs (AMD EPYC, Intel Xeon).", "r²SCAN relaxation in our DFT code, 127 runs (167 atoms): 103 to 2,742 s each on 16 vCPUs (AMD EPYC, Intel Xeon).", "HSE06 single point in our DFT code, 4 runs (167 atoms): 572 to 2,752 s each on 16 vCPUs (AMD EPYC, Intel Xeon)."]}